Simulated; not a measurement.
{"formula": "BaCu2Si2", "space_group": "I4/mmm", "property": "optical response and colour of a metal", "method": {"name": "r²SCAN", "program": "dft", "known_error": "In our tests on 21 metals, its reflectance near 633 nm missed the measured one by 4 percentage points in the median, but by 19 to 28 in copper, TiN and AuAl₂, and in an earlier test by 38 in VN."}, "notes": ["The spectrum is that of independent particles, without local fields or spin–orbit coupling. The free electrons' damping isn't calculated, but taken as 0.1 eV. The transitions between bands are smeared by 0.1 eV, and their lifetimes, which would smooth peaks and dips, are left out.", "A reflectance is a flat surface's at normal incidence, and the colour is that of its mirror reflection in daylight. They and ε are means over polarisations. The film is free-standing and has that mean ε, and the sunlight is AM1.5G. The sphere is far smaller than the wavelength, and a value for a range is a mean over photon energy. The dip is the lowest clear local minimum from 390 to 750 nm, and its place is only rough.", "r²SCAN puts the filled d bands of Cu too high, so any transitions from them begin too low, in a true metal by some tenths of an eV.", "The lowest plasmon is taken as the first energy at which ε₁ rises through zero with an ε₂ under 2, or under 5 if that zero is sharp. The strongest peak of energy loss can lie far higher. Over 8 eV ε₁ often grazes zero, so the plasmon can be many eV wide, and another zero could have counted. Its energy hasn't been tested against measurement."], "structure": {"cell": {"a": 4.341, "c": 10.004}, "sites": [["Ba", "2a", 0, 0, 0], ["Cu", "4d", 0, 0.5, 0.25], ["Si", "4e", 0, 0, 0.3713]], "relaxed_in": "r²SCAN", "starting_structure": "a calculated one from the Open Quantum Materials Database"}, "values": {"unscreened_plasma_energy_of_free_electrons_eV": 5.38, "least_unscreened_plasma_energy_over_polarisations_eV": 5.03, "polarisation_of_plasmon_and_onset": "along c", "lowest_plasmon_eV": 13.67, "interband_onset_eV": null, "reflectance_percent": {"450 nm": 39, "550 nm": 39, "633 nm": 42, "650 nm": 42}, "permittivity_at_633_nm": {"ε1": 0.55, "ε2": 10}, "dip_in_reflectance": {"wavelength_nm": 490, "reflectance_percent": 37}, "interband_ε2": {"0.5 eV": 22, "0.75 eV": 12, "1 eV": 11, "1.25 eV": 11, "1.5 eV": 11, "2 eV": 10, "3 eV": 11, "5 eV": 7.1}, "colour_CIELAB": {"L*": 69, "a*": 3, "b*": 1, "C*": 3}, "sunlight_absorbed_by_an_opaque_piece_percent": 47, "daylight_through_a_10_nm_film_percent": 41, "width_of_hyperbolic_range_eV": 0.0, "absorption_of_a_small_sphere_in_water_um2_per_um3": {"400 to 700 nm": 19, "700 to 1350 nm": 10}, "mean_interband_ε2_from_800_to_2500_nm": 12}, "ground_state": {"method": "r²SCAN", "program": "dft", "energy_above_hull_meV_per_atom": 94, "magnetic_order": "none"}, "notes_on_the_results": {"notes": ["The free electrons' plasma energy is 5.38 eV (5.0 across c and 6.0 along c). The plasmon is given for light polarised along c, where the crystal conducts best. That polarisation's ε₁ first rises through zero at 1.84 eV, but with an ε₂ of 6.8 that is too damped to count as a plasmon. The lowest zero that is sharp, or has little loss, is the plasmon at 13.67 eV.", "Up to 8 eV, the mean ε₂ of the transitions between bands has a local peak of 12 at 3.8 eV. For light polarised along c, the ε₂ of the transitions between bands is already over 1 at 0.3 eV, the lowest energy that is looked at, so no onset is given. A clear window, in which it stays under 1 just above the plasmon, is looked for only where the plasmon lies under 5 eV.", "At 633 nm, by axis, ε is −0.15 + 11i across c and 1.9 + 8.4i along c. Depending on the polarisation, it reflects 45% across c and 35% along c, a contrast of 9 points by the unrounded values.", "The absorption of a small sphere of it in water has no strong, clear peak between 0.5 and 5 eV, but rises to 72 μm² per μm³ by 5 eV. The sphere's plasmon needs ε₁ near −3.5 and a small ε₂.", "From 4.04 eV to 4.57 eV, ε₁ is negative for one polarisation and positive for another, and that is the widest of several such stretches. But to count as hyperbolic it has to be larger in size than ε₂ in both, and no such range is 0.05 eV wide. Within that stretch it comes nearest at 4.40 eV, where ε is −2.6 + 9.7i across c and 0.70 + 8.7i along c."]}, "run_times": {"this_property": ["r²SCAN single point with independent-particle optics (5 atoms, 600 k-points, 62 bands, k·p interpolation between the k-points): 32 s on 4 vCPUs (Intel Xeon)."]}}